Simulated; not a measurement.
{"formula": "NaLaMgWO6", "space_group": "C2/m", "property": "band gap", "method": {"name": "HSE06, without phonons or spin–orbit coupling, but for the values that name the coupling", "program": "dft"}, "notes": ["HSE06's band edges were sought on its k-mesh, at points where the ground state's bands lie at or near their edges, and where its own levels pointed to a narrower gap. So a place that symmetry doesn't fix is usually taken from those bands, and is only rough.", "The change that spin–orbit coupling makes to the gap is from HSE06 made self-consistent with it.", "Coordinates of k are in the reciprocal axes of the conventional cell."], "structure": {"cell": {"a": 7.768, "b": 7.857, "c": 7.874, "beta": 90.13}, "sites": [["Na", "4g", 0, 0.248, 0], ["La", "4h", 0, 0.2469, 0.5], ["Mg", "4i", 0.252, 0, 0.7547], ["W", "4i", 0.2486, 0, 0.2331], ["O", "4i", 0.0101, 0, 0.2062], ["O", "4i", 0.1969, 0, 0.4941], ["O", "4i", 0.3027, 0, 0.009], ["O", "4i", 0.4902, 0, 0.3083], ["O", "8j", 0.2517, 0.2406, 0.2671]], "relaxed_in": "r²SCAN", "starting_structure": "a measured one from the Crystallography Open Database"}, "values": {"band_gap_eV": 4.63, "gap_type": "indirect", "valence_top_at": "near k = (0, 0.8, 0)", "conduction_bottom_at": "zone-boundary point k = (0, 0, 0.5)", "least_direct_gap_eV": 4.7, "least_direct_gap_at": "near k = (0.06, 0, −0.28)", "band_gap_with_spin_orbit_eV": 4.59, "least_direct_gap_with_spin_orbit_eV": 4.64}, "ground_state": {"method": "r²SCAN", "program": "dft", "energy_above_hull_meV_per_atom": 0, "band_gap_eV": 3.56, "band_gap_with_spin_orbit_eV": 3.52, "magnetic_order": "none"}, "notes_on_the_results": {"on_the_method": {"known_error": "In our tests on 35 oxides of early transition metals to which it gave over 4 eV, HSE06's gap was always wider than the measured one, mostly an edge of absorption, by 1.0 eV on average."}}, "run_times": {"this_property": ["HSE06 single point with band energies, 2 runs (20 atoms): 19 s (18 k-points, bands at 2 k-points) and 34 s (30 k-points, bands at 7 k-points) on 16 vCPUs (AMD EPYC).", "HSE06+SOC single point with band energies (20 atoms, 18 k-points, bands at 2 k-points): 2.5 min on 16 vCPUs (AMD EPYC).", "Together these used 55 vCPU-minutes."]}}